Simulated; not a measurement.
{"title": "The resistivity that dilute Al adds to Ta", "method": "Plane-wave PAW DFT in our DFT code, at 570 eV with a Fermi–Dirac smearing of 0.1 eV. In a small cell of 64 sites, r²SCAN relaxed each defect from one or more shaken starts with no symmetry, and the lowest end was searched for lower electronic and magnetic states in each functional but LAK, which is run without spin, and only where r²SCAN finds no moment. A moment that gains under 0.01 eV is dropped. That form, and up to two within 0.2 eV of it, were then relaxed with their symmetry held in a large cell of 216 sites at the crystal's own lattice, which chose between them. The resistivity is that of a lone defect in the infinite metal, to all orders in the large cell's self-consistent potential (on 4×4×4 k-points), and is averaged over its equivalent sites and orientations. One at.% is one defect for each 100 of the crystal's atoms. PBEsol, RPBE and LAK take the same structure, scaled to their own volume of the crystal. It's the cold, dilute limit, with no phonons, clusters or Kondo effect, and with no spin–orbit coupling unless that is named.", "our tests": "In our r²SCAN tests on about ten symmetric defects in six good metals, a denser mesh or a smearing of 0.04 eV changed the resistivity by at most 2%, and a cell of half the size by at most 4% (or 5% for one very weak scatterer). On 28 impurities' places, about twice as many fresh starts of the same kinds found nothing lower by more than about 0.01 eV, but other kinds of start often did. The functionals' spread is no bound on the error. Where H, B, C, N, O, F, P, S, Cl or Ar stands for a host atom, it was also searched from farther off that site. That found a lower form or pair at about one site in five, as their records say. Other guests had that search only in a few roomy hosts. About 600 of the searched sites also had a wider search in VASP, which led to a still lower form or pair at about 4% of them, so some of the rest probably have one too.", "lab check": "This method passed its lab check on elemental metals. The main method differed from the measured residual resistivities of 67 solutes and vacancies, in 12 elemental metals, by 30% on average, where our limit for passing is 35%. The 6 vacancies were off by a factor of 1.6 on average (5 too high), and the 12 solutes in cobalt by a factor of 1.6 on average (11 too low). The worst was a magnetic solute, too low by a factor of 4.9 in r²SCAN, but within a quarter in three other functionals. The main method differed from 6 less certain values, among them Ru's only two, by a factor of 2.3 on average. We found no measurement for Rh, Ir or a compound.", "host": {"formula": "Ta", "structure": "bcc", "space group": "Im-3m (229)", "a, b and c in r²SCAN, Å": [3.305, 3.305, 3.305]}, "defects": [{"defect": "Al on the Ta site", "the added resistivity in the dilute limit, in µΩ·cm per at.%, as a mean over directions": {"r²SCAN": 5.53, "PBEsol": 5.17, "RPBE": 5.54, "LAK": 6.31}, "the methods' range, as % of their mean": 20, "that resistivity from the small cell, in r²SCAN": {"relaxed": 5.38, "with the host's atoms left on their sites": 5.1, "relaxed, with spin–orbit coupling": 5.4}, "the relaxed defect, in r²SCAN": {"nearest atoms' distances from it, Å (and those of their sites in the perfect crystal)": ["8 Ta at 2.88 (2.86)", "6 Ta at 3.29 (3.31)"], "largest move of a host atom, Å": 0.02, "swelling of the crystal at a fixed number of sites, Å³, from the stress": -2.2, "Bader charge, e": -0.06}, "search": {"starts": 1}}], "series": ["The resistivity of Al in place of an atom in conductors for wiring", "The resistivity of foreign atoms on the Ta site of Ta"], "structures, in r²SCAN": {"crystal": {"primitive vectors, Å": [[-1.6527, 1.6527, 1.6527], [1.6527, -1.6527, 1.6527], [1.6527, 1.6527, -1.6527]], "atoms, Å": ["Ta 0 0 0"], "supercell, in primitive vectors": [[6, 0, 0], [0, 6, 0], [0, 0, 6]]}, "Al on the Ta site": {"place in the crystal, Å": [0.0, 0.0, 0.0], "nearest atoms, from there": ["Al 0 0 0", "Ta 1.664 1.664 -1.664", "Ta -1.664 -1.664 1.664", "Ta 1.664 -1.664 1.664", "Ta -1.664 1.664 -1.664", "Ta -1.664 1.664 1.664", "Ta 1.664 1.664 1.664", "Ta 1.664 -1.664 -1.664", "Ta -1.664 -1.664 -1.664", "Ta 3.293 0 0", "Ta -3.293 0 0", "Ta 0 3.293 0", "Ta 0 0 3.293", "Ta 0 -3.293 0", "Ta 0 0 -3.293", "Ta 0 -3.304 3.304", "Ta 0 3.304 -3.304", "Ta -3.304 0 3.304", "Ta 3.304 3.304 0", "Ta 3.304 0 3.304", "Ta -3.304 3.304 0", "Ta 0 3.304 3.304", "Ta 0 -3.304 -3.304", "Ta 3.304 0 -3.304", "Ta 3.304 -3.304 0", "Ta -3.304 0 -3.304", "Ta -3.304 -3.304 0"]}}, "run_times": ["r²SCAN relaxation of the perfect crystal in our DFT code (1 atoms): 8 s on 8 vCPUs (AMD EPYC).", "r²SCAN relaxations from several starts, without symmetry, in our DFT code (64 atoms): 2,800 s on 16 vCPUs (Intel Xeon).", "r²SCAN search for lower electronic states in our DFT code (64 atoms): 1,704 s on 16 vCPUs (AMD EPYC).", "PBEsol stresses of the perfect crystal, for its volume, in our DFT code (1 atoms): 8 s on 8 vCPUs (AMD EPYC).", "PBEsol search for lower electronic states in our DFT code (64 atoms): 724 s on 16 vCPUs (AMD EPYC).", "RPBE stresses of the perfect crystal, for its volume, in our DFT code (1 atoms): 8 s on 8 vCPUs (AMD EPYC).", "RPBE search for lower electronic states in our DFT code (64 atoms): 489 s on 16 vCPUs (Intel Xeon 6975P-C).", "r²SCAN relaxation in our DFT code (216 atoms): 279 s on 16 vCPUs (AMD EPYC).", "r²SCAN residual resistivity in our DFT code, in which at least one calculation stopped for want of memory: 1,245 s on 16 vCPUs (AMD EPYC 9755).", "r²SCAN residual resistivity in our DFT code (216 atoms): 37 s on one H100.", "PBEsol residual resistivity in our DFT code, in which at least one calculation stopped for want of memory: 1,024 s on 16 vCPUs (Intel Xeon).", "PBEsol residual resistivity in our DFT code (216 atoms): 39 s on one H100.", "RPBE residual resistivity in our DFT code, in which at least one calculation stopped for want of memory: 699 s on 16 vCPUs (Intel Xeon 6975P-C).", "RPBE residual resistivity in our DFT code (216 atoms): 40 s on one H100.", "LAK stresses of the perfect crystal, for its volume, in our DFT code (1 atoms): 8 s on 8 vCPUs (AMD EPYC).", "LAK residual resistivity in our DFT code, in which at least one calculation stopped for want of memory: 193 s on 16 vCPUs (Intel Xeon 6975P-C).", "LAK residual resistivity in our DFT code (216 atoms): 43 s on one H100.", "r²SCAN residual resistivity in our DFT code, 2 runs (64 atoms): 79 to 224 s each on 16 vCPUs (AMD EPYC, AMD EPYC 9755).", "r²SCAN+SOC residual resistivity in our DFT code, in which at least one calculation stopped for want of memory: 1,433 s on 16 vCPUs (AMD EPYC 9755).", "r²SCAN+SOC residual resistivity in our DFT code (64 atoms): 39 s on one H100.", "r²SCAN single point on the perfect supercell in our DFT code, 2 runs (64 to 216 atoms): 75 to 311 s each on 16 vCPUs (Intel Xeon, Intel Xeon 6975P-C).", "PBEsol single point on the perfect supercell in our DFT code (216 atoms): 241 s on 16 vCPUs (Intel Xeon 6975P-C).", "RPBE single point on the perfect supercell in our DFT code (216 atoms): 141 s on 16 vCPUs (AMD EPYC).", "r²SCAN stresses of the perfect crystal, for its volume, in our DFT code (1 atoms): 9 s on 8 vCPUs (AMD EPYC)."]}